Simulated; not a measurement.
{"formula": "BaY2PdO5", "space_group": "P4/mbm", "property": "orbital make-up of the electronic states", "method": {"name": "r²SCAN, with Löwdin's projections of the states", "program": "our DFT code", "known_error": "In our tests on 61 crystals, our DFT code and VASP agreed within 0.05 eV on a centre and 1 point on a share nine times in ten, but another choice of orbitals often changes a share by 10 to 60% of itself, and typically moves a centre by 0.1 eV, or by 0.3 for an early metal's d and 0.7 for a metal's p."}, "notes": ["Our DFT code projects the states on free atoms' orbitals, made orthogonal by Löwdin's method, and our own script averages over energy, so counts and shares are approximate.", "A shell's centre is the mean energy of the middle 80% of its filled states, over all its element's atoms, and its marks are the means around their 10% and 90% points. Its count includes its share of the bonds, so a formally empty shell has one too.", "What a shell has below the lowest energy that is counted, as in the 2s bands of N, O and F, is left out, so its count can be short.", "Energies are from the valence-band top, and states are counted down to −12 eV, or −17 for Ba 5p. A shell may have gaps between its marks, so its centre is a mean and needn't be a level. Weight in a distant band can pull a mark far out, and the centre too.", "The shares of the highest filled and the lowest empty state are means over any states that are degenerate with them. Those within 0.3 eV can differ, since a flatter band nearby can outweigh that state.", "The rest of the states lies in shells that aren't named, such as most elements' outer s, or in no orbital, as between the atoms. Most metals' empty p shells aren't projected on, so their neighbours' counts and shares take in part of that weight.", "The empty d shell of Ba is projected on for the shares, and not for the counts.", "The d shells of Ba and Y are wide enough to take in part of the neighbours' states, so their weight in the filled states can be too high.", "These states are calculated without spin–orbit coupling, which would split Ba 5p.", "The remaining notes are on the crystal's structure and ground state.", "In our tests on compounds of Rh, Ir, Pd, Pt or Au with oxygen or a halogen, the gap in r²SCAN was typically 30 to 50% narrower than HSE06's, which may itself be too wide."], "values": {"filled_shells": {"Ba 5p": {"electrons_per_atom": 5.9, "centre_eV": -11.47, "lower_mark_eV": -11.6, "upper_mark_eV": -10.2}, "Y 4d": {"electrons_per_atom": 1.2, "centre_eV": -3.01, "lower_mark_eV": -5.1, "upper_mark_eV": -1.1}, "Pd 4d": {"electrons_per_atom": 8.6, "centre_eV": -2.46, "lower_mark_eV": -5.2, "upper_mark_eV": -0.3}, "O 2p": {"electrons_per_atom": 5.0, "centre_eV": -2.58, "lower_mark_eV": -4.8, "upper_mark_eV": -0.6}}, "shares_within_0.3_eV_of_the_valence_band_top_percent": {"O 2p": 61, "Pd 4d": 35, "Y 4d": 2, "Ba 5d": 1, "the rest": 2}, "shares_within_0.3_eV_of_the_conduction_band_bottom_percent": {"Pd 4d": 46, "O 2p": 36, "Y 4d": 8, "the rest": 9}, "shares_of_the_highest_filled_state_percent": {"O 2p": 73, "Pd 4d": 24, "Ba 5d": 2, "Y 4d": 1, "the rest": 1}, "shares_of_the_lowest_empty_state_percent": {"Pd 4d": 46, "O 2p": 33, "Y 4d": 9, "Ba 5d": 1, "the rest": 11}}, "structure": {"cell": {"a": 6.526, "c": 5.86}, "sites": [["Ba", "2a", 0, 0, 0], ["Y", "4h", 0.1736, 0.6736, 0.5], ["Pd", "2d", 0, 0.5, 0], ["O", "2b", 0, 0, 0.5], ["O", "8k", 0.3593, 0.8593, 0.2587]], "relaxed_in": "r²SCAN", "starting_structure": "a measured one from the Crystallography Open Database"}, "ground_state": {"method": "r²SCAN", "program": "our DFT code", "energy_above_hull_meV_per_atom": 0, "magnetic_order": "none"}, "notes_on_the_results": {"notes": ["The highest energy at which Ba 5p holds most of the states is −11.11 eV, and the next band begins 5.50 eV above that."]}, "run_times": {"this_property": ["Our DFT code, r²SCAN single point with density of states, 2 runs (18 atoms, 80 k-points, 810-point k-mesh for the density of states): 14 to 23 s each on 16 vCPUs.", "Of these, the runs added for the analysis of the shells used 6.1 vCPU-minutes.", "Of these, the runs added for the analysis of the band edges used 3.7 vCPU-minutes."]}}